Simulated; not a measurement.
{"formula": "RbBa2MnCl8", "space_group": "P-1", "property": "Bader charges", "method": {"name": "r²SCAN+U+rVV10 (U = 1.7 eV on Mn), with Bader's analysis of the density", "program": "our DFT code", "known_error": "In our tests on over 100 crystals, our DFT code's and VASP's mean charges of an element differed by 0.01 e in the median, and by about 0.3 e at most, in perchlorates, where our DFT code's match a calculation with all the electrons."}, "notes": ["Sites are numbered by element in the order of the structure's list, and are given only where an element's atoms differ by 0.05 e or more.", "A Bader charge is not an oxidation state: in a salt it's usually smaller, and in an alloy it also counts how the atoms share the space.", "Our own script averages the atoms' charges, and gives any maximum of the density on a bond between two like atoms of a non-metal or metalloid to those atoms.", "The remaining notes are on the crystal's structure and ground state.", "In our tests on five chlorides and bromides, the gap in r²SCAN with a U was up to 1.5 eV too narrow.", "r²SCAN+U+rVV10 can choose the wrong magnetic order, or give one to a crystal that really has none."], "caution": "The crystal's structure or ground state is in some doubt; see the notes after the results.", "structure": {"cell": {"a": 6.396, "b": 6.748, "c": 8.682, "alpha": 108.19, "beta": 92.52, "gamma": 96.84}, "sites": [["Rb", "1a", 0, 0, 0], ["Ba", "2i", 0.4767, 0.6266, 0.2832], ["Mn", "1b", 0, 0, 0.5], ["Cl", "2i", 0.0093, 0.2825, 0.7413], ["Cl", "2i", 0.2405, 0.2579, 0.3845], ["Cl", "2i", 0.285, 0.8997, 0.6095], ["Cl", "2i", 0.4156, 0.7407, 0.9804]], "relaxed_in": "r²SCAN+U+rVV10 (U = 1.7 eV on Mn)", "starting_structure": "a calculated one from the Alexandria database"}, "values": {"mean_charges_e": {"Rb": 0.89, "Ba": 1.61, "Mn": 1.6, "Cl": -0.71}, "charges_of_unlike_sites_e": {"Cl1": -0.66, "Cl2": -0.77, "Cl3": -0.62, "Cl4": -0.79}, "mean_basin_volumes_Å3": {"Rb": 29.1, "Ba": 26.3, "Mn": 9.6, "Cl": 32.1}}, "ground_state": {"method": "r²SCAN+U+rVV10", "program": "our DFT code", "energy_above_hull_meV_per_atom": 70, "magnetic_order": "ferromagnetic", "kind_of_order_is_decided_in_this_method": false}, "notes_on_the_results": {"notes": ["The remaining notes are on the crystal's structure and ground state.", "The magnetic order is undecided, since the lowest states are too close to rank with confidence."]}, "run_times": {"this_property": ["Our DFT code, r²SCAN+U+rVV10 single point with Bader charges (12 atoms, 144 k-points, spin-polarised): 87 s on 16 vCPUs (Intel Xeon)."]}}